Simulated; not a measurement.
{"formula": "LaPdAuZn", "space_group": "R3m", "property": "plasma frequency and Fermi velocity", "method": {"name": "r²SCAN", "program": "The DFT code and BoltzTraP2 26.3.1", "known_error": "In our tests on 28 metals, its plasma frequencies missed the measured ones by 13% in the median and were mostly too high, most of all in the magnets Fe and FeSn, at 1.7 and 2.6 times the measured."}, "notes": ["BoltzTraP2 interpolated the bands from 638 irreducible k-points. The sums over the Fermi surface are at 300 K, without spin–orbit coupling. The plasma frequency is Drude's, unscreened. All electrons are taken to have one mean free path λ, which isn't calculated. Correlations that make electrons heavier are left out."], "structure": {"cell": {"a": 4.469, "c": 14.867}, "sites": [["La", "3a", 0, 0, 0], ["Pd", "3a", 0, 0, 0.2116], ["Au", "3a", 0, 0, 0.7889], ["Zn", "3a", 0, 0, 0.5107]], "relaxed_in": "r²SCAN", "starting_structure": "a calculated one from the Alexandria database"}, "values": {"plasma_frequency_eV": 4.89, "rms_fermi_velocity_1e5_m_per_s": 6.35, "resistivity_times_mean_free_path_1e-16_ohm_m2": 14.1, "lowest_plasma_frequency_eV": 3.64, "highest_plasma_frequency_eV": 5.41, "resistivity_times_mean_free_path_along_best_axis_1e-16_ohm_m2": 12.0, "resistivity_times_mean_free_path_along_worst_axis_1e-16_ohm_m2": 21.8}, "ground_state": {"method": "r²SCAN", "program": "dft", "energy_above_hull_meV_per_atom": 35, "magnetic_order": "none"}, "notes_on_the_results": {"notes": ["The plasma frequency is 5.41 eV in the ab plane and 3.64 along c, with a root mean square of 4.89. On their own k-mesh, these sums have 0.49 states per eV and atom at the Fermi level.", "The resistivity times λ is 12.0 × 10⁻¹⁶ Ω m² in the ab plane and 21.8 along c, with a harmonic mean of 14.1."]}, "run_times": {"this_property": ["r²SCAN single point with band energies, 4 runs (4 atoms, 675 k-points): from 17 s (bands at 111 k-points) to 30 s (bands at 320 k-points) on 4 vCPUs (AMD EPYC), summing to 93 s.", "r²SCAN single point with band energies (4 atoms, 675 k-points, bands at 638 k-points): 9 s on 16 vCPUs (AMD EPYC).", "BoltzTraP2, band interpolation and Boltzmann transport, 3 runs (4 atoms): from 6 s (2 bands, 111 irreducible k-points) to 8 s (3 bands, 638 irreducible k-points) on 4 vCPUs (AMD EPYC), summing to 20 s.", "Together these used 9.9 vCPU-minutes."]}}